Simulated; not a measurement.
{"formula": "TlSrGaF6", "space_group": "P312", "property": "refractive index and optical absorption", "method": {"name": "r²SCAN by independent particles, moved to HSE06's gap, without excitons, local fields, phonons or spin–orbit coupling", "program": "dft", "known_error": "In our tests on 54 crystals with direct gaps over 1.2 eV, it missed the refractive index measured below the gap by 3% on average, while Abbe numbers were about a quarter too high, and absorption near the edge was often only half the measured."}, "notes": ["If p, d or f levels of Tl form a band edge, spin–orbit coupling mixes them, which can shrink the spread between polarisations.", "The onsets share the error of HSE06's gap. In our tests on ten halides of Tl or Pb, HSE06 without spin–orbit coupling missed the measured gap by 0.3 eV on average, either way.", "In our tests on five halides of Tl or Pb, HSE06's gap with the coupling was 0.4 to 1.0 eV narrower than the measured one.", "The remaining notes are on the crystal's structure and ground state.", "Without spin–orbit coupling, the gap in r²SCAN of a halide of Tl or Pb is typically about 10% too narrow.", "With spin–orbit coupling a gap in r²SCAN is usually too narrow, so it needn't be nearer the real one than the gap without."], "caution": "Some of these results are doubtful; see the notes after them.", "values": {"refractive_index_at_long_wavelengths": 1.51, "electronic_permittivity": 2.3, "refractive_index_at_589_nm": 1.53, "refractive_index_at_589_nm_by_polarisation": {"across c": 1.54, "along c": 1.52}, "birefringence_at_long_wavelengths": 0.014, "birefringence_at_589_nm": 0.015, "abbe_number": 46, "onset_of_direct_absorption_at_1_per_μm_eV": 6.36, "onset_above_band_gap_eV": 0.17, "onset_of_direct_absorption_at_10_per_μm_eV": 6.47, "direct_absorption_at_589_nm_per_μm": 0, "efficiency_of_an_ideal_solar_cell_0.5_μm_thick_by_direct_absorption_percent": 0.0}, "structure": {"cell": {"a": 5.923, "c": 5.522}, "sites": [["Tl", "1a", 0, 0, 0], ["Sr", "1d", "1/3", "2/3", 0.5], ["Ga", "1f", "2/3", "1/3", 0.5], ["F", "6l", 0.4066, 0.0626, 0.6945]], "relaxed_in": "r²SCAN", "starting_structure": "a calculated one from the Alexandria database"}, "ground_state": {"method": "r²SCAN", "program": "dft", "energy_above_hull_meV_per_atom": 78, "magnetic_order": "none"}, "notes_on_the_results": {"notes": ["Every transition is moved up by 0.82 eV, which makes the least direct gap 6.34 eV, as in HSE06. The band gap in HSE06 is 6.19 eV, and without phonons nothing is absorbed between the two.", "The transition across r²SCAN's least direct gap, at A, is allowed: its Kane energy 2|p|²/m is 2.82 eV, as a mean over polarisations (0.00 across c and 8.5 along c).", "Some polarisation reaches 1 per μm at 6.34 eV, and at 6.42 eV all of them do, a spread of 0.08 eV. By axis, it is first reached at 6.42 eV across c and 6.34 eV along c.", "Up to 13 eV, the mean ε₂, smoothed by 0.1 eV, has peaks of 2.0 at 7.0 eV, 2.4 at 8.0 eV, 1.6 at 9.5 eV and 1.1 at 11.9 eV.", "Spin–orbit coupling, which is left out, narrows the least direct gap by 0.21 eV, and may move the onsets by as much."]}, "run_times": {"this_property": ["HSE06 single point with band energies (9 atoms, 4×4×4 k-mesh, bands at 2 k-points): 28 s on 16 vCPUs (Intel Xeon).", "r²SCAN single point with independent-particle optics (9 atoms, 5×5×5 k-mesh, 80 bands, k·p interpolation between the k-points): 19 s on 4 vCPUs (AMD EPYC).", "r²SCAN single point with independent-particle optics (9 atoms, 5×5×5 k-mesh, 1 k-point for the optics, 28 empty bands): 8 s on 4 vCPUs (AMD EPYC).", "Together these used 9.3 vCPU-minutes."]}}